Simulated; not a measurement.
{"step": "H2O* + I* → HI* + OH*", "face": "Al₃Ta(110)", "about": "Part of a network of reactions for the thermal atomic layer deposition of Al3Ta on itself. The slab was cut from the crystal at rev-vdW-DF2's lattice (a = 3.846, c = 8.550 Å), and is 8.1 Å thick, with its lowest 57% of atoms held and Al outermost. In rev-vdW-DF2 it had the lowest surface energy of 23 endings of 9 low-index faces that aren't polar, each in its smallest cell, at chemical potentials midway between those of the film's equilibria with its two neighbouring solids. In rev-vdW-DF2's tests of this slab with Cl, CO and an adatom, a finer k-mesh than the energies' moved an energy of adsorption by up to 0.01 eV (0.7%), a wider cell (where the site was the same) by 0.01 eV (0.6%), and more held layers by 0.04 eV (2.3%), where the percentages are of those energies' mean size.", "method": "Plane-wave PAW DFT in our DFT code. rev-vdW-DF2 made the structures and vibrations, from starts that learned potentials proposed, and r²SCAN+rVV10, optB88-vdW and RPBE are single points on those structures. optB88-vdW is close kin to rev-vdW-DF2, so their agreement shows little, and RPBE has no dispersion, so it binds large fragments too weakly. A star marks what is adsorbed. Each fragment is alone in its cell on a clean face, where a film that grows is crowded and rough. Energies are electronic, with no zero-point energy unless they say so. The slab is Al66Ta18, with its lowest 48 atoms held, in a cell of 1.40 nm² by 25 Å, with a dipole correction. Its k-mesh is 2×2 shifted for structures and 3×3 for energies, which are extrapolated from a Gaussian smearing of 0.2 eV. Each energy had a search for lower electronic states. rev-vdW-DF2's also tested for a magnet, and the other methods have spin only where it found one. Wavenumbers are with the slab held still, so by the reduced mass the stretch of a bond to one of its atoms is too low, by up to about half where that atom is much the lighter. Reactants and products are each at their lowest found, and apart, from runs that aren't among those timed here. Atoms count as bonded within 1.22 times the sum of their covalent radii plus 0.1 Å, and hollows of different stacking aren't told apart.", "search": "The learned potential PET-MAD began 18 scans and 40 guesses with the bonds half made, and refined the lowest, which it also tried at 24 other places. Another learned potential climbed from 32 copies of the lowest tops. DFT tried 3 of the lowest paths, and a lower one may exist. Moves between sites and conformers are taken to be faster than the step. One calculator jumped between all these structures, which is the likely cause of any warning on its trajectory's energy.", "known_errors": ["Against 15 barriers of small molecules on Ru, Rh, Ir and NiAl, derived from measurements (three are those of functionals that match molecular beams, one of them RPBE), the mean absolute error was 0.41 eV (46% of the mean size) in rev-vdW-DF2, 0.50 (55%) in r²SCAN+rVV10, 0.35 (39%) in optB88-vdW and 0.16 (18%) in RPBE. On average rev-vdW-DF2 put the 7 from the gas 0.56 eV (77%) too low, the 5 splittings on the surface 0.29 eV (31%) too low and the 3 recombinations 0.28 eV (22%) too high. In rev-vdW-DF2, 29 differences between them of over 0.2 eV (0.87 on average) were 58% off, and 86% had the right sign. So rev-vdW-DF2 missed our pass mark (0.2 eV and 25%, with differences under 50% off and 85% right in sign). RPBE met it. Trends between faces are barely tested. No measured case had a halogen, a precursor or a large ligand, or was on Mo or a silicide.", "A random 162 steps were searched again on PET-MAD alone, about three times as hard and from another seed. In rev-vdW-DF2 its top was over 0.1 eV lower (about 14% of a typical barrier) in 24, and that much higher in 11. Only 10 of the lower ones were converged saddles that lead to the products, and those were at most 0.5 eV lower.", "As a test of the program alone, VASP made r²SCAN+rVV10 single points on the same structures for 1099 steps of smaller fragments without spin. Its barriers differed from our DFT code's by a mean 0.004 eV (0.6% of their mean size), and by at most 0.03."], "outcome": "The top is a saddle that was converged on DFT's forces, with a negative curvature along its mode. DFT relaxations from its two sides gave the structures before and after it. Those could stop at 0.05 eV/Å, so either may be a shelf and no true minimum.", "top_above_the_reactants_eV": {"rev-vdW-DF2": 0.55, "r²SCAN+rVV10": 0.65, "optB88-vdW": 0.52, "RPBE": 0.68, "range": "0.16 eV, 27% of their mean size (0.13 eV without RPBE)"}, "reaction_energy_eV": {"rev-vdW-DF2": 0.53, "r²SCAN+rVV10": 0.62, "optB88-vdW": 0.47, "RPBE": 0.61, "range": "0.15 eV, 27% of their mean size (0.15 eV without RPBE)", "signs": "agree"}, "rates": {"about": "By transition-state theory, at kT/h over the highest in free energy of the top and the two sides, with no tunnelling, diffusion or count of equivalent paths. Where two fragments meet, a constant is per site, and is to be multiplied by both coverages. The adsorbate's atoms vibrate harmonically on a rigid slab, with imaginary modes and those under 50 cm⁻¹ raised to that, which understates the entropy of what is loosely bound.", "°C": [200, 300, 400], "forward": {"rev-vdW-DF2_zero_point_change_to_the_top_eV": -0.13, "rev-vdW-DF2_prefactor_over_the_top_at_300_°C_per_s": "2.9e+11", "log10_rate_constant_per_s": {"rev-vdW-DF2": [6.9, 7.7, 8.2], "r²SCAN+rVV10": [5.9, 6.8, 7.5], "optB88-vdW": [7.3, 8.0, 8.5], "RPBE": [5.6, 6.6, 7.3], "range": [1.7, 1.4, 1.2], "range_without_RPBE": [1.4, 1.2, 1.0]}}, "backward": {"rev-vdW-DF2_zero_point_change_to_the_top_eV": 0.0, "rev-vdW-DF2_prefactor_over_the_top_at_300_°C_per_s": "7.2e+11", "log10_rate_constant_per_s": {"rev-vdW-DF2": [11.7, 11.7, 11.7], "r²SCAN+rVV10": [11.5, 11.6, 11.6], "optB88-vdW": [11.4, 11.5, 11.5], "RPBE": [11.1, 11.2, 11.3], "range": [0.6, 0.5, 0.4], "range_without_RPBE": [0.3, 0.2, 0.2]}}}, "in_rev-vdW-DF2": {"apart": {"H2O*": "O to 1 Al", "I*": "I to 2 Al", "HI*": "no bond to the slab", "OH*": "O to 2 Al"}, "along_the_path": {"before": {"eV_against_the_top_on_the_structures_mesh": -0.77, "parting_O1–H2_Å": 1.0, "forming_H2–I4_Å": 2.51, "bonded": "O to 1 Al; I to 1 Al"}, "top": {"eV_against_the_top_on_the_structures_mesh": 0.0, "parting_O1–H2_Å": 1.64, "forming_H2–I4_Å": 1.71, "bonded": "O to 2 Al"}, "after": {"eV_against_the_top_on_the_structures_mesh": 0.0, "parting_O1–H2_Å": 1.72, "forming_H2–I4_Å": 1.69, "bonded": "O to 2 Al"}}, "at_the_top": {"bonds_to_the_slab_Å": {"O1–Al(s)": [2.0, 2.02]}, "own_bonds_Å": {"O1–H3": 0.98, "H2–I4": 1.71}, "bader_charge_e": -0.93, "bader_charges_e": {"O1": -1.44, "H2": 0.15, "H3": 0.55, "I4": -0.19}, "work_function_eV": {"clean": 4.01, "with_it": 3.98}, "largest_move_of_a_slab_atom_Å": 0.09, "wavenumbers_cm-1": "5i 12 42 149 193 304 543 602 750 780 1420 3554", "structure_Å": "O1 0.00 0.00 1.52; H2 -0.09 1.41 2.34; H3 0.00 -0.75 2.15; I4 -0.21 2.95 3.09; Al(s) -1.35 -0.25 0.06; Al(s) 1.38 -0.25 0.07"}}, "notes_on_the_results": {"doubts": ["The minimum just before the top, with the reactants side by side, lies 0.22 eV below them apart, so the barrier from there is that much higher."]}, "run_times": ["a search for a fragment's poses with the learned potential PET-MAD (87 atoms): 173 s on 16 vCPUs (AMD EPYC).", "a search for a step's saddles with the learned potential PET-MAD (88 atoms): 3,115 s on 16 vCPUs (Intel Xeon).", "rev-vdW-DF2 search for a saddle and its ends in our DFT code, with the learned potential PET-MAD choosing the steps, 2 runs (88 atoms): 556 to 2,500 s each on 16 vCPUs (Intel Xeon).", "rev-vdW-DF2 relaxation of a slab in our DFT code (84 atoms): 35 s on 16 vCPUs (AMD EPYC).", "rev-vdW-DF2 single point on a slab in our DFT code, with a search for lower electronic states, 3 runs (84 to 88 atoms): 18 to 334 s each on 16 vCPUs (AMD EPYC, Intel Xeon).", "r²SCAN+rVV10 single point on a slab in our DFT code, with a search for lower electronic states, 2 runs (84 to 88 atoms): 126 to 132 s each on 16 vCPUs (AMD EPYC).", "optB88-vdW single point on a slab in our DFT code, with a search for lower electronic states, 2 runs (84 to 88 atoms): 29 to 55 s each on 16 vCPUs (AMD EPYC).", "RPBE single point on a slab in our DFT code, with a search for lower electronic states, 2 runs (84 to 88 atoms): 28 to 54 s each on 16 vCPUs (AMD EPYC, Intel Xeon).", "searches for saddles and their ends with a learned potential, and not DFT (88 atoms): 33 s on one shared H100.", "rev-vdW-DF2 force constants of an adsorbate by finite differences in our DFT code (88 atoms): 618 s on 16 vCPUs (Intel Xeon)."]}